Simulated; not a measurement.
{"series": "The ions of MnCp(CO)2L (L neutral), in the gas", "what_changes": "the ligand L", "about": "These values are gathered from the members' own records, and the series may have further members that aren't given here. A pair of members is compared in the methods that have both. The methods disagree on it if two put it in opposite orders, each by more than any stated margin, and it's otherwise too close to tell if one is within that margin. Signs are counted likewise. A percentage is null where the mean size is within the margin. Agreement between methods doesn't show that they're right.", "quantities": [{"quantity": "the vertical ionisation energy, in eV", "methods_and_checks": ["Single points in PySCF, in a triple-zeta basis with diffuse functions (quadruple zeta for CCSD(T)), on ωB97X-D3(BJ) structures, with a shared spin–orbit shift and, unless the value is vertical, zero-point energy. A member may never have been made. The check that follows covers only the members that are marked as within it. On 24 measured vertical ionisation energies of transition metals' compounds (d⁰ and d¹⁰ halides and oxides, metallocenes and two carbonyls), ωB97M-V is off by a mean of 0.22 eV (2.3%), which passes the limit of 5% that was set beforehand, as do its trends."], "members": [{"member": "MnCp(C2H4)(CO)2 (L = C2H4, ethylene)", "ωB97M-V": 7.31, "PBE0-D3(BJ)": 7.25, "r²SCAN-D4": 7.37, "B2GP-PLYP-D3(BJ)": 7.88}, {"member": "MnCp(CO)2(N2) (L = N2, dinitrogen)", "ωB97M-V": 7.3, "PBE0-D3(BJ)": 7.41, "r²SCAN-D4": 7.63, "B2GP-PLYP-D3(BJ)": 8.17}, {"member": "MnCp(CO)2(CNMe) (L = CNMe, methyl isocyanide)", "note": "The double hybrid lies 0.68 eV outside the other functionals' range for this value. Either side may be wrong, as where one determinant describes a species badly.", "ωB97M-V": 6.76, "PBE0-D3(BJ)": 6.84, "r²SCAN-D4": 7.0, "B2GP-PLYP-D3(BJ)": 7.69}, {"member": "MnCp(CO)2(PF3) (L = PF3, trifluorophosphine)", "note": "The double hybrid lies 0.69 eV outside the other functionals' range for this value. Either side may be wrong, as where one determinant describes a species badly.", "ωB97M-V": 7.94, "PBE0-D3(BJ)": 8.0, "r²SCAN-D4": 8.13, "B2GP-PLYP-D3(BJ)": 8.83}, {"member": "MnCp(CO)2(PH3) (L = PH3, phosphine)", "note": "The double hybrid lies 0.68 eV outside the other functionals' range for this value. Either side may be wrong, as where one determinant describes a species badly.", "ωB97M-V": 7.08, "PBE0-D3(BJ)": 7.11, "r²SCAN-D4": 7.28, "B2GP-PLYP-D3(BJ)": 7.95}, {"member": "MnCp(CO)2(NH3) (L = NH3, ammine)", "ωB97M-V": 6.42, "PBE0-D3(BJ)": 6.44, "r²SCAN-D4": 6.59, "B2GP-PLYP-D3(BJ)": 7.15}, {"member": "MnCp(CO)2(NCMe) (L = NCMe, acetonitrile)", "ωB97M-V": 6.28, "PBE0-D3(BJ)": 6.36, "r²SCAN-D4": 6.55, "B2GP-PLYP-D3(BJ)": 7.14}, {"member": "MnCp(CO)2(OH2) (L = OH2, aqua)", "ωB97M-V": 6.67, "PBE0-D3(BJ)": 6.68, "r²SCAN-D4": 6.84, "B2GP-PLYP-D3(BJ)": 7.39}], "agreement": {"margin": 0.05, "all methods": {"on_each_member's_sign": {"agree": 8, "disagree": 0}, "on_each_pair's_order": {"agree": 25, "disagree": 1, "too_close_to_tell": 2}}, "PBE0-D3(BJ) against ωB97M-V": {"on_each_member's_sign": {"agree": 8, "disagree": 0}, "on_each_pair's_order": {"agree": 27, "disagree": 0, "too_close_to_tell": 1}, "mean_difference": 0.0413, "mean_absolute_difference_as_percent_of_the_mean_size": 0.8, "mean_absolute_difference_in_changes_between_members_as_percent_of_their_mean_size": 9.6}, "r²SCAN-D4 against ωB97M-V": {"on_each_member's_sign": {"agree": 8, "disagree": 0}, "on_each_pair's_order": {"agree": 26, "disagree": 0, "too_close_to_tell": 2}, "mean_difference": 0.204, "mean_absolute_difference_as_percent_of_the_mean_size": 2.9, "mean_absolute_difference_in_changes_between_members_as_percent_of_their_mean_size": 14.3}, "B2GP-PLYP-D3(BJ) against ωB97M-V": {"on_each_member's_sign": {"agree": 8, "disagree": 0}, "on_each_pair's_order": {"agree": 25, "disagree": 1, "too_close_to_tell": 2}, "mean_difference": 0.805, "mean_absolute_difference_as_percent_of_the_mean_size": 11.5, "mean_absolute_difference_in_changes_between_members_as_percent_of_their_mean_size": 20.8}}}, {"quantity": "the adiabatic ionisation energy, in eV", "methods_and_checks": ["Single points in PySCF, in a triple-zeta basis with diffuse functions (quadruple zeta for CCSD(T)), on ωB97X-D3(BJ) structures, with a shared spin–orbit shift and, unless the value is vertical, zero-point energy. A member may never have been made. Each ion has the lowest form that any start reached. Other isomers weren't searched for, and may lie lower. The check that follows covers only the members that are marked as within it. On 23 measured adiabatic ionisation energies of transition metals' compounds (small oxides, carbonyls, Cp compounds and three monofluorides), ωB97M-V is off by a mean of 0.22 eV (2.9%), which passes the limit of 5% that was set beforehand, as do its trends."], "members": [{"member": "MnCp(C2H4)(CO)2 (L = C2H4, ethylene)", "note": "The double hybrid lies 0.78 eV outside the other functionals' range for this value. Either side may be wrong, as where one determinant describes a species badly.", "ωB97M-V": 6.71, "PBE0-D3(BJ)": 6.86, "r²SCAN-D4": 7.07, "B2GP-PLYP-D3(BJ)": 7.85}, {"member": "MnCp(CO)2(N2) (L = N2, dinitrogen)", "note": "The double hybrid lies 0.63 eV outside the other functionals' range for this value. Either side may be wrong, as where one determinant describes a species badly.", "ωB97M-V": 6.91, "PBE0-D3(BJ)": 7.18, "r²SCAN-D4": 7.52, "B2GP-PLYP-D3(BJ)": 8.15}, {"member": "MnCp(CO)2(CNMe) (L = CNMe, methyl isocyanide)", "note": "The double hybrid lies 0.82 eV outside the other functionals' range for this value. Either side may be wrong, as where one determinant describes a species badly.", "ωB97M-V": 6.38, "PBE0-D3(BJ)": 6.63, "r²SCAN-D4": 6.91, "B2GP-PLYP-D3(BJ)": 7.72}, {"member": "MnCp(CO)2(PF3) (L = PF3, trifluorophosphine)", "note": "The double hybrid lies 0.92 eV outside the other functionals' range for this value. Either side may be wrong, as where one determinant describes a species badly.", "ωB97M-V": 7.42, "PBE0-D3(BJ)": 7.59, "r²SCAN-D4": 7.81, "B2GP-PLYP-D3(BJ)": 8.73}, {"member": "MnCp(CO)2(PH3) (L = PH3, phosphine)", "note": "The double hybrid lies 0.86 eV outside the other functionals' range for this value. Either side may be wrong, as where one determinant describes a species badly.", "ωB97M-V": 6.64, "PBE0-D3(BJ)": 6.81, "r²SCAN-D4": 7.06, "B2GP-PLYP-D3(BJ)": 7.93}, {"member": "MnCp(CO)2(NH3) (L = NH3, ammine)", "note": "The double hybrid lies 0.63 eV outside the other functionals' range for this value. Either side may be wrong, as where one determinant describes a species badly.", "ωB97M-V": 6.06, "PBE0-D3(BJ)": 6.19, "r²SCAN-D4": 6.46, "B2GP-PLYP-D3(BJ)": 7.09}, {"member": "MnCp(CO)2(NCMe) (L = NCMe, acetonitrile)", "note": "The double hybrid lies 0.67 eV outside the other functionals' range for this value. Either side may be wrong, as where one determinant describes a species badly.", "ωB97M-V": 5.94, "PBE0-D3(BJ)": 6.14, "r²SCAN-D4": 6.43, "B2GP-PLYP-D3(BJ)": 7.1}, {"member": "MnCp(CO)2(OH2) (L = OH2, aqua)", "note": "The double hybrid lies 0.60 eV outside the other functionals' range for this value. Either side may be wrong, as where one determinant describes a species badly.", "ωB97M-V": 6.11, "PBE0-D3(BJ)": 6.26, "r²SCAN-D4": 6.54, "B2GP-PLYP-D3(BJ)": 7.15}], "agreement": {"margin": 0.05, "all methods": {"on_each_member's_sign": {"agree": 8, "disagree": 0}, "on_each_pair's_order": {"agree": 24, "disagree": 1, "too_close_to_tell": 3}}, "PBE0-D3(BJ) against ωB97M-V": {"on_each_member's_sign": {"agree": 8, "disagree": 0}, "on_each_pair's_order": {"agree": 25, "disagree": 0, "too_close_to_tell": 3}, "mean_difference": 0.186, "mean_absolute_difference_as_percent_of_the_mean_size": 2.9, "mean_absolute_difference_in_changes_between_members_as_percent_of_their_mean_size": 9.8}, "r²SCAN-D4 against ωB97M-V": {"on_each_member's_sign": {"agree": 8, "disagree": 0}, "on_each_pair's_order": {"agree": 25, "disagree": 0, "too_close_to_tell": 3}, "mean_difference": 0.454, "mean_absolute_difference_as_percent_of_the_mean_size": 7.0, "mean_absolute_difference_in_changes_between_members_as_percent_of_their_mean_size": 16.4}, "B2GP-PLYP-D3(BJ) against ωB97M-V": {"on_each_member's_sign": {"agree": 8, "disagree": 0}, "on_each_pair's_order": {"agree": 24, "disagree": 1, "too_close_to_tell": 3}, "mean_difference": 1.19, "mean_absolute_difference_as_percent_of_the_mean_size": 18.3, "mean_absolute_difference_in_changes_between_members_as_percent_of_their_mean_size": 24.3}}}, {"quantity": "the adiabatic electron affinity, in eV", "methods_and_checks": ["Single points in PySCF, in a triple-zeta basis with diffuse functions (quadruple zeta for CCSD(T)), on ωB97X-D3(BJ) structures, with a shared spin–orbit shift and, unless the value is vertical, zero-point energy. A member may never have been made. Each ion has the lowest form that any start reached. Other isomers weren't searched for, and may lie lower. The check that follows covers only the members that are marked as within it. On 36 measured adiabatic electron affinities of transition metals' compounds (mostly oxides and carbonyls, with only two halides), ωB97M-V is off by a mean of 0.20 eV (9.8%), which passes the limit of 12% that was set beforehand, as do its trends."], "members": [{"member": "MnCp(C2H4)(CO)2 (L = C2H4, ethylene)", "note": "MnCp(C2H4)(CO)2⁻ has 2 stretched or broken Mn–C bonds (3.90, 4.26 Å). Without the long bonds, its pieces are C7H5MnO2 (Hirshfeld charge -0.96) and C2H4 (Hirshfeld charge -0.04). So this value isn't comparable with an intact ion's. The double hybrid lies 1.44 eV outside the other functionals' range for this value. Either side may be wrong, as where one determinant describes a species badly. In the reference determinant of B2GP-PLYP-D3(BJ), MnCp(C2H4)(CO)2⁻ is a mixture of spins (⟨S²⟩ is 1.91, against 0.75 for a pure doublet), which makes B2GP-PLYP-D3(BJ) less sure.", "ωB97M-V": 0.23, "PBE0-D3(BJ)": 0.32, "r²SCAN-D4": 0.32, "B2GP-PLYP-D3(BJ)": -1.21}, {"member": "MnCp(CO)2(N2) (L = N2, dinitrogen)", "note": "MnCp(CO)2(N2)⁻ has 1 stretched or broken Mn–N bond (3.79 Å). Without the long bond, its pieces are C7H5MnO2 (Hirshfeld charge -0.99) and N2 (Hirshfeld charge -0.01). So this value isn't comparable with an intact ion's. The double hybrid lies 1.27 eV outside the other functionals' range for this value. Either side may be wrong, as where one determinant describes a species badly. In the reference determinant of B2GP-PLYP-D3(BJ), MnCp(CO)2(N2)⁻ is a mixture of spins (⟨S²⟩ is 1.91, against 0.75 for a pure doublet), which makes B2GP-PLYP-D3(BJ) less sure.", "ωB97M-V": 0.48, "PBE0-D3(BJ)": 0.52, "r²SCAN-D4": 0.44, "B2GP-PLYP-D3(BJ)": -0.83}, {"member": "MnCp(CO)2(CNMe) (L = CNMe, methyl isocyanide)", "note": "In ωB97M-V the anion lies above the neutral and a free electron, so it's at best metastable. In the reference determinant of B2GP-PLYP-D3(BJ), MnCp(CO)2(CNMe)⁻ is a mixture of spins (⟨S²⟩ is 1.03, against 0.75 for a pure doublet), which makes B2GP-PLYP-D3(BJ) less sure.", "ωB97M-V": -0.23, "PBE0-D3(BJ)": -0.05, "r²SCAN-D4": 0.16, "B2GP-PLYP-D3(BJ)": -0.58}, {"member": "MnCp(CO)2(PF3) (L = PF3, trifluorophosphine)", "note": "The double hybrid lies 1.27 eV outside the other functionals' range for this value. Either side may be wrong, as where one determinant describes a species badly. In the reference determinant of B2GP-PLYP-D3(BJ), MnCp(CO)2(PF3)⁻ is a mixture of spins (⟨S²⟩ is 1.59, against 0.75 for a pure doublet), which makes B2GP-PLYP-D3(BJ) less sure.", "ωB97M-V": 0.32, "PBE0-D3(BJ)": 0.46, "r²SCAN-D4": 0.53, "B2GP-PLYP-D3(BJ)": -0.96}, {"member": "MnCp(CO)2(PH3) (L = PH3, phosphine)", "note": "MnCp(CO)2(PH3)⁻ has 1 stretched or broken Mn–P bond (4.07 Å). Without the long bond, its pieces are C7H5MnO2 (Hirshfeld charge -0.96) and PH3 (Hirshfeld charge -0.04). So this value isn't comparable with an intact ion's. In r²SCAN-D4 and B2GP-PLYP-D3(BJ) the first search's form of MnCp(CO)2(PH3)⁻ is lower than the one given, by up to 0.08 eV. The double hybrid lies 1.64 eV outside the other functionals' range for this value. Either side may be wrong, as where one determinant describes a species badly. Its own record has more doubts.", "ωB97M-V": 0.02, "PBE0-D3(BJ)": 0.09, "r²SCAN-D4": 0.11, "B2GP-PLYP-D3(BJ)": -1.63}, {"member": "MnCp(CO)2(NH3) (L = NH3, ammine)", "note": "MnCp(CO)2(NH3)⁻ has 1 stretched or broken Mn–N bond (3.82 Å). Without the long bond, its pieces are C7H5MnO2 (Hirshfeld charge -0.96) and NH3 (Hirshfeld charge -0.04). So this value isn't comparable with an intact ion's. The double hybrid lies 1.04 eV outside the other functionals' range for this value. Either side may be wrong, as where one determinant describes a species badly. In the reference determinant of B2GP-PLYP-D3(BJ), MnCp(CO)2(NH3)⁻ is a mixture of spins (⟨S²⟩ is 1.90, against 0.75 for a pure doublet), which makes B2GP-PLYP-D3(BJ) less sure.", "ωB97M-V": 0.47, "PBE0-D3(BJ)": 0.67, "r²SCAN-D4": 0.71, "B2GP-PLYP-D3(BJ)": -0.58}, {"member": "MnCp(CO)2(NCMe) (L = NCMe, acetonitrile)", "note": "MnCp(CO)2(NCMe)⁻ has 1 stretched or broken Mn–N bond (3.15 Å), 1 stretched or broken C–C bond (3.08 Å), 1 new Mn–C contact at a bonding distance (1.99 Å) and 1 new C–C contact at a bonding distance (1.53 Å). So this value isn't comparable with an intact ion's. That form came from a start with a ligand already split, which anions with most other ligands didn't have. The double hybrid lies 0.84 eV outside the other functionals' range for this value. Either side may be wrong, as where one determinant describes a species badly.", "ωB97M-V": 1.19, "PBE0-D3(BJ)": 1.13, "r²SCAN-D4": 1.08, "B2GP-PLYP-D3(BJ)": 0.24}, {"member": "MnCp(CO)2(OH2) (L = OH2, aqua)", "note": "MnCp(CO)2(OH2)⁻ has 1 stretched or broken Mn–O bond (3.57 Å). Without the long bond, its pieces are C7H5MnO2 (Hirshfeld charge -0.94) and OH2 (Hirshfeld charge -0.07). So this value isn't comparable with an intact ion's. The double hybrid lies 0.92 eV outside the other functionals' range for this value. Either side may be wrong, as where one determinant describes a species badly. In the reference determinant of B2GP-PLYP-D3(BJ), MnCp(CO)2(OH2)⁻ is a mixture of spins (⟨S²⟩ is 1.88, against 0.75 for a pure doublet), which makes B2GP-PLYP-D3(BJ) less sure.", "ωB97M-V": 1.06, "PBE0-D3(BJ)": 1.33, "r²SCAN-D4": 1.36, "B2GP-PLYP-D3(BJ)": 0.14}], "agreement": {"margin": 0.05, "all methods": {"on_each_member's_sign": {"agree": 2, "disagree": 6}, "on_each_pair's_order": {"agree": 20, "disagree": 6, "too_close_to_tell": 2}}, "PBE0-D3(BJ) against ωB97M-V": {"on_each_member's_sign": {"agree": 6, "disagree": 0, "too_close_to_tell": 2}, "on_each_pair's_order": {"agree": 26, "disagree": 1, "too_close_to_tell": 1}, "mean_difference": 0.116, "mean_absolute_difference_as_percent_of_the_mean_size": 26.3, "mean_absolute_difference_in_changes_between_members_as_percent_of_their_mean_size": 21.8}, "r²SCAN-D4 against ωB97M-V": {"on_each_member's_sign": {"agree": 6, "disagree": 1, "too_close_to_tell": 1}, "on_each_pair's_order": {"agree": 24, "disagree": 2, "too_close_to_tell": 2}, "mean_difference": 0.146, "mean_absolute_difference_as_percent_of_the_mean_size": 36.8, "mean_absolute_difference_in_changes_between_members_as_percent_of_their_mean_size": 36.0}, "B2GP-PLYP-D3(BJ) against ωB97M-V": {"on_each_member's_sign": {"agree": 3, "disagree": 4, "too_close_to_tell": 1}, "on_each_pair's_order": {"agree": 22, "disagree": 4, "too_close_to_tell": 2}, "mean_difference": -1.12, "mean_absolute_difference_as_percent_of_the_mean_size": 223.7, "mean_absolute_difference_in_changes_between_members_as_percent_of_their_mean_size": 81.1}}}, {"quantity": "the peak of the total cross section for ionisation by electrons, in Å²", "methods_and_checks": ["The binary-encounter-Bethe (BEB) model, on PySCF's Hartree–Fock orbitals with its threshold moved to DFT's ionisation energy, or on G₀W₀'s levels from ωB97X-D3(BJ). Both have core potentials beyond Ne. On 1 measured peak cross section of a transition metal's compound, BEB on Hartree–Fock's levels is off by 0.30 Å² (2.0%), but that is too few to judge."], "members": [{"member": "MnCp(C2H4)(CO)2 (L = C2H4, ethylene)", "BEB on Hartree–Fock's levels": 23.9, "BEB on G₀W₀'s levels": 28.0}, {"member": "MnCp(CO)2(N2) (L = N2, dinitrogen)", "BEB on Hartree–Fock's levels": 21.3, "BEB on G₀W₀'s levels": 24.9}, {"member": "MnCp(CO)2(CNMe) (L = CNMe, methyl isocyanide)", "BEB on Hartree–Fock's levels": 25.2, "BEB on G₀W₀'s levels": 29.7}, {"member": "MnCp(CO)2(PF3) (L = PF3, trifluorophosphine)", "BEB on Hartree–Fock's levels": 23.3, "BEB on G₀W₀'s levels": 27.1}, {"member": "MnCp(CO)2(PH3) (L = PH3, phosphine)", "BEB on Hartree–Fock's levels": 23.2, "BEB on G₀W₀'s levels": 27.3}, {"member": "MnCp(CO)2(NH3) (L = NH3, ammine)", "BEB on Hartree–Fock's levels": 22.7, "BEB on G₀W₀'s levels": 26.7}, {"member": "MnCp(CO)2(NCMe) (L = NCMe, acetonitrile)", "BEB on Hartree–Fock's levels": 25.8, "BEB on G₀W₀'s levels": 30.2}, {"member": "MnCp(CO)2(OH2) (L = OH2, aqua)", "BEB on Hartree–Fock's levels": 21.8, "BEB on G₀W₀'s levels": 25.7}], "agreement": {"BEB on G₀W₀'s levels against BEB on Hartree–Fock's levels": {"on_each_member's_sign": {"agree": 8, "disagree": 0}, "on_each_pair's_order": {"agree": 27, "disagree": 1}, "mean_difference": 4.05, "mean_absolute_difference_as_percent_of_the_mean_size": 17.3, "mean_absolute_difference_in_changes_between_members_as_percent_of_their_mean_size": 19.2}}}, {"quantity": "the mean static electronic polarisability, in Å³", "methods_and_checks": ["ωB97M-V without its VV10 term, in PySCF, with all electrons in x2c-TZVPPall and diffuse functions. The polarisability is the electronic part alone, from the dipole in small static fields. The check that follows covers only the members that are marked as within it. On 16 measured polarisabilities (of hydrides, halides, three metallocenes and OsO4), ωB97M-V is off by a mean of 0.31 Å³ (3.6%), which passes the limit of 6% that was set beforehand, as do its trends."], "members": [{"member": "MnCp(C2H4)(CO)2 (L = C2H4, ethylene)", "ωB97M-V": 19.3}, {"member": "MnCp(CO)2(N2) (L = N2, dinitrogen)", "ωB97M-V": 18.2}, {"member": "MnCp(CO)2(CNMe) (L = CNMe, methyl isocyanide)", "ωB97M-V": 21.3}, {"member": "MnCp(CO)2(PF3) (L = PF3, trifluorophosphine)", "ωB97M-V": 18.9}, {"member": "MnCp(CO)2(PH3) (L = PH3, phosphine)", "ωB97M-V": 19.7}, {"member": "MnCp(CO)2(NH3) (L = NH3, ammine)", "ωB97M-V": 17.6}, {"member": "MnCp(CO)2(NCMe) (L = NCMe, acetonitrile)", "ωB97M-V": 21.3}, {"member": "MnCp(CO)2(OH2) (L = OH2, aqua)", "ωB97M-V": 17.1}]}]}